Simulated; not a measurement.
{"formula": "MgInF5", "space_group": "C2/c", "property": "refractive index and optical absorption", "method": {"name": "r²SCAN by independent particles, moved to HSE06's gap, without excitons, local fields, phonons or spin–orbit coupling", "program": "dft", "known_error": "In our tests on 54 crystals with direct gaps over 1.2 eV, it missed the refractive index measured below the gap by 3% on average, while Abbe numbers were about a quarter too high, and absorption near the edge was often only half the measured."}, "notes": ["The onsets rest on HSE06's gap, which is too narrow in such halides, and leave out excitons, which lower a real edge and so take back part of that error. In our tests on five, that gap lay from 1.5 eV under the measured edge of absorption to 0.3 above it.", "The remaining notes are on the crystal's structure and ground state.", "The gap of a halide in r²SCAN is typically 25 to 35% too narrow, by our tests."], "values": {"refractive_index_at_long_wavelengths": 1.43, "electronic_permittivity": 2.05, "refractive_index_at_589_nm": 1.44, "birefringence_at_long_wavelengths": 0.006, "birefringence_at_589_nm": 0.007, "abbe_number": 89, "onset_of_direct_absorption_at_1_per_μm_eV": 7.33, "onset_above_band_gap_eV": 0.26, "onset_of_direct_absorption_at_10_per_μm_eV": 8.04, "direct_absorption_at_589_nm_per_μm": 0, "efficiency_of_an_ideal_solar_cell_0.5_μm_thick_by_direct_absorption_percent": 0.0}, "structure": {"cell": {"a": 8.659, "b": 6.379, "c": 7.274, "beta": 114.39}, "sites": [["Mg", "4a", 0, 0, 0], ["In", "4e", 0, 0.4472, 0.25], ["F", "4e", 0, 0.1085, 0.25], ["F", "8f", 0.0168, 0.3102, 0.9618], ["F", "8f", 0.2452, 0.0404, 0.6316]], "relaxed_in": "r²SCAN", "starting_structure": "a calculated one from the Alexandria database"}, "ground_state": {"method": "r²SCAN", "program": "dft", "energy_above_hull_meV_per_atom": 21, "magnetic_order": "none"}, "notes_on_the_results": {"notes": ["Every transition is moved up by 1.47 eV, which makes the least direct gap 7.07 eV, as in HSE06. That is also its band gap.", "The transition across r²SCAN's least direct gap, at Γ, is forbidden or nearly so: its Kane energy 2|p|²/m is under 0.01 eV. The first transition at that point whose mean Kane energy is 1 eV or more lies 0.24 eV higher.", "Some polarisation reaches 1 per μm at 7.27 eV, and at 7.61 eV all of them do, a spread of 0.33 eV. The first polarisation lies along b and the last perpendicular to the bc plane, 90° apart.", "Up to 14 eV, the mean ε₂, smoothed, has peaks of 1.1 at 9.9 eV, 1.1 at 11.9 eV and 1.4 at 12.8 eV."]}, "run_times": {"this_property": ["HSE06 single point with band energies (14 atoms, 45 k-points, bands at 5 k-points): 16 s on 16 vCPUs (AMD EPYC).", "r²SCAN single point with independent-particle optics, 2 runs (14 atoms, 128 k-points): 17 s (1 k-point for the optics, 29 empty bands) and 3.2 min (44 empty bands) on 4 vCPUs (AMD EPYC).", "Together these used 18 vCPU-minutes."]}}